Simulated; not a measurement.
{"formula": "V7O13", "space_group": "P1", "property": "band gap and magnetic moments under pressure", "method": {"name": "r²SCAN+U (U = 1 eV on V), from cells of slightly less and more volume with the shape and atoms relaxed, at 0 K", "program": "dft", "known_error": "In our tests of r²SCAN on nine mostly stiff crystals without moments, the gap's dE/d ln V was on average 1.0 eV from the measured one and its dE/dP 7 meV per GPa, though a soft crystal's error per GPa can be many times that, and those tests say nothing of a magnet's slopes."}, "notes": ["The remaining notes are on the crystal's structure and ground state.", "In our tests on oxides, the gap in r²SCAN with a U missed measured ones by 0.5 eV on average, and was about as often too wide as too narrow.", "r²SCAN+U can choose the wrong magnetic order, or give one to a crystal that really has none."], "structure": {"cell": {"a": 5.478, "b": 6.966, "c": 11.205, "alpha": 96.47, "beta": 89.62, "gamma": 108.21}, "sites": [["V", "1a", 0, 0, 0], ["V", "1a", 0.002, 0.2068, 0.2571], ["V", "1a", 0.1692, 0.2186, 0.5595], ["V", "1a", 0.1795, 0.714, 0.567], ["V", "1a", 0.3723, 0.2443, 0.8452], ["V", "1a", 0.4167, 0.7606, 0.8579], ["V", "1a", 0.5748, 0.4688, 0.4107], ["V", "1a", 0.5726, 0.7701, 0.1524], ["V", "1a", 0.5788, 0.9828, 0.413], ["V", "1a", 0.5852, 0.2721, 0.1446], ["V", "1a", 0.7832, 0.4893, 0.698], ["V", "1a", 0.7799, 0.9886, 0.7028], ["V", "1a", 0.9846, 0.5041, 0.9868], ["V", "1a", 0.9957, 0.7079, 0.2637], ["O", "1a", 0.0252, 0.0848, 0.8432], ["O", "1a", 0.0784, 0.9606, 0.5966], ["O", "1a", 0.1191, 0.7772, 0.9526], ["O", "1a", 0.1626, 0.6625, 0.7159], ["O", "1a", 0.2067, 0.7909, 0.3833], ["O", "1a", 0.2466, 0.6526, 0.1484], ["O", "1a", 0.2763, 0.4805, 0.5009], ["O", "1a", 0.2871, 0.4822, 0.9082], ["O", "1a", 0.3326, 0.3232, 0.2607], ["O", "1a", 0.3713, 0.1808, 0.0259], ["O", "1a", 0.4196, 0.3208, 0.6926], ["O", "1a", 0.4636, 0.1885, 0.456], ["O", "1a", 0.4926, 0.0236, 0.8102], ["O", "1a", 0.5418, 0.8827, 0.5618], ["O", "1a", 0.5953, 0.0419, 0.2297], ["O", "1a", 0.6373, 0.8492, 0.997], ["O", "1a", 0.6633, 0.7301, 0.3232], ["O", "1a", 0.6769, 0.718, 0.7582], ["O", "1a", 0.7381, 0.5585, 0.1108], ["O", "1a", 0.7583, 0.4152, 0.8721], ["O", "1a", 0.8197, 0.5643, 0.5336], ["O", "1a", 0.8424, 0.4202, 0.2946], ["O", "1a", 0.8982, 0.2596, 0.6528], ["O", "1a", 0.9179, 0.2553, 0.0811], ["O", "1a", 0.9311, 0.1242, 0.4112], ["O", "1a", 0.9892, 0.9366, 0.1783]], "relaxed_in": "r²SCAN+U (U = 1 eV on V)", "starting_structure": "a calculated one from the Materials Project"}, "values": {"gap_slope_with_pressure_meV_per_GPa": -9.8, "gap_slope_with_log_volume_eV": 1.92, "least_direct_gap_slope_with_log_volume_eV": 2.35, "log_moment_slope_with_log_volume": 0.26, "hydrostatic_bulk_modulus_GPa": 196}, "ground_state": {"method": "r²SCAN+U", "program": "dft", "energy_above_hull_meV_per_atom": 4, "band_gap_eV": 0.17, "magnetic_order": "ferromagnetic"}, "notes_on_the_results": {"notes": ["With 1% less and more volume (steps of 0.01 in ln V), and the shape and atoms relaxed, in the same magnetic order, the pressure changes by +2.01 and −1.91 GPa, which is a bulk modulus of 196 GPa. Each 1% of volume changes a by 0.35%, b by 0.30% and c by 0.37%, and the angles too.", "The r²SCAN+U gap changes by −19 meV when squeezed and by +19 meV when stretched, so dE/d ln V is 1.92 eV and dE/dP is −9.8 meV per GPa.", "The least direct gap changes by −24 meV when squeezed and by +23 meV when stretched, so its dE/d ln V is 2.35 eV and its dE/dP is −12.0 meV per GPa.", "The integral of the spin density's size, which is 0.55 μB per atom, changes by −0.26% when squeezed and by +0.26% when stretched, so d ln m/d ln V is 0.26. The net moment doesn't change."]}, "run_times": {"this_property": ["r²SCAN+U relaxation in a fixed cell, 9 runs (40 atoms, 105 k-points, spin-polarised): from 2.5 min (1 step) to 16 min (6 steps) on 16 vCPUs, summing to 84 min.", "r²SCAN+U single point with band energies, 3 runs (40 atoms, 105 k-points, bands at 195 k-points, spin-polarised): 3.9 to 4.3 min each on 16 vCPUs (AMD EPYC), summing to 12 min.", "Together these used 26 vCPU-hours."]}}